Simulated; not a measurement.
{"formula": "Nb3Sb(PO4)6", "space_group": "R3", "property": "large polarons", "method": {"name": "r²SCAN, by Fröhlich's model and Feynman's solution of it, from the band masses, the Born charges and the vibrations at Γ", "program": "dft", "known_error": "In our tests on six simple semiconductors and halides, the electrons' coupling lay within 20% of the value that follows from measurements in five (listed by Devreese, arXiv:cond-mat/0004497) and was half of it in CuCl (whose measured phonon we took from memory), and holes, edges of d or f bands and compounds of Pb, Bi or Po weren't tested."}, "notes": ["Spin–orbit coupling is left out. Where an edge is made of the levels of Sb, other than s levels, it can change that carrier's mass severalfold, and the other values change with the mass.", "Masses are in electron masses, at the polar phonons' energy from each band edge, and α is the Fröhlich coupling. The model leaves out short-range forces, which can trap a carrier whatever its α.", "Here k is in the reciprocal vectors of the cell that is given.", "The remaining notes are on the crystal's structure and ground state.", "The gap in r²SCAN is typically 20 to 30% too narrow, by our tests."], "values": {"electron_frohlich_coupling": 6.79, "electron_polaron_binding_meV": null, "electron_polaron_mass_m_e": null, "hole_frohlich_coupling": null, "hole_polaron_binding_meV": null, "hole_polaron_mass_m_e": null, "mean_longitudinal_polar_phonon_meV": 80}, "structure": {"cell": {"a": 8.743, "c": 22.339}, "sites": [["Nb", "3a", 0, 0, 0], ["Nb", "3a", 0, 0, 0.2188], ["Nb", "3a", 0, 0, 0.4984], ["Sb", "3a", 0, 0, 0.7199], ["P", "9b", 0.0005, 0.2842, 0.608], ["P", "9b", 0.024, 0.7451, 0.1081], ["O", "9b", 0.0195, 0.1949, 0.5511], ["O", "9b", 0.0456, 0.851, 0.1655], ["O", "9b", 0.0772, 0.8702, 0.0534], ["O", "9b", 0.0866, 0.8262, 0.7698], ["O", "9b", 0.149, 0.4656, 0.9306], ["O", "9b", 0.1746, 0.4441, 0.3268], ["O", "9b", 0.1642, 0.6868, 0.1142], ["O", "9b", 0.1824, 0.4525, 0.6195]], "relaxed_in": "r²SCAN", "starting_structure": "a calculated one from the Alexandria database"}, "ground_state": {"method": "r²SCAN", "program": "dft", "energy_above_hull_meV_per_atom": 0, "magnetic_order": "none"}, "notes_on_the_results": {"notes": ["ε∞ is 3.53 and ε₀ is 13.5, and 1/ε∞ − 1/ε₀, as a mean over directions, is 0.209. The longitudinal polar modes that screen most lie between 42 and 151 meV. One mean stands for them only roughly.", "Electrons, at the zone-boundary point k = (0, 0, 1.5): the conductivity mass is 9.1, and α uses ⟨√m⟩² = 5.6. Summed over the polar modes, α is 6.79, and with a mean phonon of 80 meV the length √(ħ/2mω) is 2.9 Å. The polaron is bound by 624 meV, and its mass is 130. By direction and band, the masses run from about 3.2 to 12 or more, so one mass stands for them only roughly. The polaron's binding and mass count as no value, since so strongly coupled a carrier may well trap itself and hop, which a large polaron's model doesn't describe. Many carriers would lie further from the edge than the band was followed, so the conductivity mass and the polaron's mass are rough.", "Holes, at the zone-boundary point k = (0, 0, 1.5): the conductivity mass is 11, and α uses ⟨√m⟩² = 8.6. Summed over the polar modes, α is 8.38, and with a mean phonon of 80 meV the length √(ħ/2mω) is 2.4 Å. The polaron is bound by 828 meV, and its mass is 680. With the band's anisotropy, the coupling adds to the polaron's mass, to first order, as α = 10.07 would in a round band. By direction and band, the masses run from about 3.3 to 27 or more, so one mass stands for them only roughly. The polaron's binding and mass are unsure, since so strongly coupled a carrier may well trap itself and hop, which a large polaron's model doesn't describe. Many carriers would lie further from the edge than the band was followed, so the conductivity mass and the polaron's mass are rough. None of these numbers for the holes counts as a value, since in r²SCAN another valley at a point near k = (0.5, 0, 0.5), or a flat stretch of the band, lies within 0.05 eV of their edge, and the model leaves that out.", "Each band within 0.12 eV of an edge is calculated out to 0.4 Å⁻¹ from it, and interpolated smoothly between the calculated directions. The conductivity mass is from the carriers' mean squared speed in those bands, by Boltzmann's weights. Their kT is set to two fifths of the phonons' energy, so that a parabolic band's current would be carried at that energy.", "For the coupling and the range of masses, a band is taken as a parabola in each direction, which understates α and the polaron's mass where it flattens further out. Where it doesn't reach the phonons' energy, the parabola is fitted where it comes nearest to that, and is rough. In the coupling, a split-off band counts by its Boltzmann factor at 300 K, or is left out if it's over 0.04 eV away and flat in some direction. A polaron's mass is the conductivity mass times the factor that Feynman's whole solution gives for the ellipsoid that best fits its band."]}, "run_times": {"this_property": ["r²SCAN DFPT Γ-point phonons, permittivity and Born charges with their ground state (34 atoms, 3×3×3 k-mesh, further k-points of its own for the field's response): 97 s on 16 vCPUs (AMD EPYC).", "r²SCAN single point with band energies, 3 runs (34 atoms, 25 k-points): from 12 s (bands at 22 k-points) to 26 s (bands at 77 k-points) on 16 vCPUs, summing to 55 s.", "Together these used 41 vCPU-minutes."]}}